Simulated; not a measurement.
{"formula": "MgGeO3", "space_group": "Cmcm", "property": "point defect", "of": {"defect": "interstitial Ge"}, "method": {"name": "HSE06 supercell at one k-point, with the atoms held where r²SCAN left them after a search in PBEsol, and corrected for its size", "program": "VASP 6.6.1, with our DFT code for the band gap and the permittivities, and pydefect 0.10.1 for the correction", "known_error": "This sort of defect wasn't checked systematically, but donors' levels deeper than 0.1 eV were 0.3 eV from measured ones on average, and anion vacancies' 0.5 eV."}, "notes": ["Charges from +4 to 0 were calculated, in a supercell of 120 atoms whose images lie 10.9 Å apart. There, at one mean-value k-point, away from Γ, VASP relaxed 19 defect structures with PBEsol, and then, with r²SCAN, the best at each charge that the defect held. A relaxation stops, often at its first step in the second functional, once it is predicted to gain under 4 meV more in the first or 8 meV in the second, and that gain is counted. One that runs out of steps may have up to 50 meV left. The size correction (after Kumagai and Oba) uses a static permittivity of 11 to 36 by axis.", "Only its likeliest places were calculated, so a lower one may have been missed. Only the nearest neighbours are listed, so longer bonds may be left out.", "The remaining notes are on the crystal's structure and ground state.", "The gap in r²SCAN is typically 20 to 30% too narrow, by our tests."], "caution": "Some of these results are doubtful; see the notes after them.", "values": {"host_band_gap_eV": 4.73, "stable_charges": [4, 2, 0], "further_charges_may_be_stable": true, "transition_levels": [{"charges": "+4/+2", "above_valence_band_eV": 2.3, "below_conduction_band_eV": 2.43}, {"charges": "+2/0", "above_valence_band_eV": 3.87, "below_conduction_band_eV": 0.86}]}, "structure": {"cell": {"a": 2.809, "b": 9.342, "c": 6.931}, "sites": [["Mg", "4c", 0, 0.26, 0.25], ["Ge", "4a", 0, 0, 0], ["O", "4c", 0, 0.9169, 0.25], ["O", "8f", 0, 0.3691, 0.5599]], "relaxed_in": "r²SCAN", "starting_structure": "a calculated one from the Materials Project"}, "ground_state": {"method": "r²SCAN", "program": "our DFT code", "energy_above_hull_meV_per_atom": 140, "magnetic_order": "none"}, "notes_on_the_results": {"notes": ["VASP then ran HSE06 on five of the defect's structures and on the perfect cell, with the atoms held. Those are the states that were stable in r²SCAN or might become so, and the hybrid hasn't tested any other charge. The valence-band top is the perfect cell's highest level, moved by r²SCAN's step from its k-point to the true top, and the gap of 4.7 eV is HSE06's by our DFT code.", "As the Fermi level rises through the gap, the defect's charge goes from +4 to +2, then 0. (+4/+2) lies 2.30 eV above the valence-band top and 2.43 eV below the conduction-band bottom. It takes more than one electron at once (negative U), and there the charge +3 lies 0.36 eV higher. (+2/0) lies 3.87 eV above the valence-band top and 0.86 eV below the conduction-band bottom. It takes more than one electron at once (negative U), and there the charge +1 lies 0.16 eV higher. No negative state was found to be stable in the gap.", "Counting from the valence-band top, the study from r²SCAN's energies, in the same gap, has (+4/+2) at 2.29 eV; (+2/0) at 3.91 eV.", "At a charge of +2, it has 4 O at 1.80 to 1.93 Å, and one Ge atom has moved 0.9 Å away from it. At a charge of 0, it has 3 O at 1.94 to 2.04 Å, 1 Mg at 2.21 Å and 1 Ge at 2.24 Å, and one Mg atom has moved 0.9 Å away from it. At a charge of +4, it has 4 O at 1.73 to 1.82 Å, and one Ge atom has moved 1.5 Å away from it.", "No run was made at a negative charge, since the search stops where PBEsol shows no level of the defect's own for more electrons, so such a state isn't ruled out.", "HSE06 often makes so wide a gap too narrow, by a few tenths of an eV or, in the widest, by over 2 eV, so levels may lie further from one edge or both than is given, and one just inside the true gap may be missed.", "The remaining notes are on the crystal's structure and ground state.", "The crystal lies 140 meV per atom above another structure of this formula, a measured one (COD 9000963) in space group C2/c."]}, "run_times": {"this_property": ["Our DFT code, r²SCAN single point (10 atoms, 120 k-points): 8 s on 4 vCPUs (AMD EPYC).", "Our DFT code, HSE06 single point with band energies (10 atoms, 81 k-points, bands at 4 k-points): 24 s on 16 vCPUs (AMD EPYC).", "Our DFT code, r²SCAN single point with band energies (10 atoms, 300 k-points, bands at 4 k-points): 18 s on 4 vCPUs (AMD EPYC).", "Our DFT code, r²SCAN DFPT Γ-point phonons, permittivity and Born charges with their ground state (10 atoms, 120 k-points, further k-points of its own for the field's response): 12 s on 16 vCPUs (AMD EPYC).", "pydefect, finite-size charge corrections, 22 runs: 2 to 3 s each on 4 vCPUs (AMD EPYC), summing to 59 s.", "Its runs, timed or not, include those on the perfect crystal, and the semilocal search for the defect's structures."]}}